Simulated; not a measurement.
{"subject": "Diffusion of one P adatom on monolayer WS₂", "series": ["Adatoms on monolayer WS₂, in which the adatom changes", "P adatoms on free-standing monolayers, in which the monolayer changes"], "substrate": "The cell has W₁₆S₃₂ and one adatom, in 12.68 × 12.68 Å at 60°, and is 18.6 Å high. The sheet is free-standing, with no atom held, and its unstrained r²SCAN+rVV10 lattice constant is 3.170 Å. The clean slab was relaxed in each semilocal method, also from one random shake, which found nothing lower by over 0.02 eV.", "method": {"r²SCAN+rVV10": "Plane-wave PAW in the DFT code, with a cutoff of 450 eV (the middle of a smooth one), 2 × 2 k-points centred on Γ, Gaussian smearing of 0.01 eV extrapolated to zero, and a dipole correction. Spin is collinear, with a free moment. Each site and saddle is converged to 0.03 eV/Å on DFT's own forces, and each saddle's DFT curvature along its path is negative or nearly zero, unless a doubt says otherwise. Forces had an SCF tolerance of 1e-6 eV an atom, which is looser than the default. Each energy had the default, and the program's search for lower electronic states.", "rev-vdW-DF2": "Converged in the same way at its own lattice constant (+0.1%), with a cutoff of 420 eV. r²SCAN+rVV10's points didn't give its barriers, so it had a search of its own, from those paths.", "PBEsol": "Converged in the same way at its own lattice constant (-0.8%), with a cutoff of 420 eV. r²SCAN+rVV10's points didn't give its barriers, so it had a search of its own, from those paths.", "HSE06+D3(BJ)": "Single points on r²SCAN+rVV10's structures, at 420 eV, with the search for lower electronic states. D3 has its published weights, under which its coefficients can jump along a path, so the barriers are HSE06's without it. Only each route's highest saddle was repeated.", "search": "The learned potential PET-MAD-S v1.6.0 and then PET-OMat-S v1.0.0, corrected to this case's 99 r²SCAN+rVV10 points, proposed the structures. From 6 unlike places it found 5 sites and traced 8 paths between sites. Exchange with the surface's atoms isn't covered. Every energy here is DFT's, but which sites a saddle joins, and the stability of each point in other directions, rest on that corrected potential.", "left_out": "The energies have no zero-point or thermal part, and no spin–orbit coupling. The cell is neutral, and the surface has no defects but those named."}, "known_errors": ["Against 87 measured barriers on flat faces, mostly of metals, r²SCAN+rVV10's median error is 26% (0.08 eV), more often too high than too low, which misses our mark of 20%. Between cases that share an adatom or a substrate and differ by over 0.1 eV, it has the right order in 169 of 186 pairs, with a mean error of 47% of the mean difference. The measurements have errors too, and those of different laboratories sometimes differ severalfold. Only 9 of them aren't on metals (Ge(001), Si(001), TiO2(110), graphene), and there the median error is 31% (0.09 eV), or 26% in PBEsol.", "Against 26 measured adsorption energies of metal atoms, nearly all on metals, r²SCAN+rVV10's median error is 26% (0.53 eV; always guessing the measured median gives 15%), and it binds too strongly in 21. That misses our mark of 10%.", "A harder search from other starts, begun on another potential, was made for 10 random cases of this sort. It changed 1 of 8 barriers by over 0.03 eV (+0.03 eV), and 1 more had a value in only one of the searches. Rearranged structures are only met by chance, and it met one over 0.1 eV below the usual search's lowest in none of those cases. In one its lowest site was 0.4 eV (15%) higher.", "In 5 random cases on sheets, a wider cell changed barriers by a mean of 0.01 eV (2% of their mean size) and at most 0.02 eV, and adsorption energies by a mean of 0.03 eV (1% of their mean size) and at most 0.08 eV. In 1 case the larger cell gave no barrier."], "meanings": "An adsorption energy is from the clean slab and the free atom, and is negative where the atom binds. A barrier for hopping is the highest saddle on the lowest route that was found from the adatom's lowest site to a copy of it, less that site's energy. A structure counts as rearranged, and not as a site, if an atom of the slab has left its place, or if the adatom lies over 2 Å below where it would touch the slab from above (by covalent radii).", "doubts": ["Some of these results are doubtful; see the notes after them."], "energies_eV": {"barrier for hopping, in the easiest direction": {"rev-vdW-DF2": 0.508}, "adsorption energy": {"r²SCAN+rVV10": -0.569, "rev-vdW-DF2": -0.724, "PBEsol": -0.834, "HSE06+D3(BJ)": -0.686}}, "not_found": ["PBEsol has no barrier for hopping in the easiest direction, as it didn't converge on a saddle at the top of the path.", "The barrier for hopping in the easiest direction isn't given in r²SCAN+rVV10 and HSE06, as r²SCAN+rVV10's lowest route runs below the site from which it starts, by 1.01 eV on the corrected potential (though DFT converged no well as deep), so the atom may be trapped on the way. That route's top lies 0.41 and 0.23 eV above the site."], "agreement_between_methods": ["The adsorption energy spans 0.265 eV among these 4 methods, or 38% of their mean size.", "They agree on the sign of each energy that more than one of them gives."], "rates_per_second": {"about": "At 25, 100, 250 and 400 °C, for crossing one copy of that saddle from the site that its barrier counts from, by transition-state theory with no tunnelling or recrossing. The prefactors haven't been checked against measurements, and an error of 0.1 eV in a barrier changes a rate 49-fold at 25 °C and 5.6-fold at 400 °C.", "hopping, in the easiest direction": {"prefactor": "6.2e12, 7.8e12, 1.1e13, 1.4e13 (assumed to be kT/h, so these rates may be tenfold off or more)", "rev-vdW-DF2": "1.6e4, 1.1e6, 1.4e8, 2.2e9"}}, "sites_and_saddles_in_r²SCAN+rVV10": {"lowest site": {"place": "the site above S", "nearest_neighbours_A": "1 S at 2.02", "height_over_the_clean_slab's_outermost_atom_A": 2.01, "most_displaced_atom_of_the_slab": "W, by 0.04 Å", "adatom's_Bader_charge_e": 0.31, "adatom's_Hirshfeld_moment_muB": 0.76, "cell's_moment_muB": 1.0, "highest_filled_and_lowest_empty_level_at_the_sampled_k_points_from_the_vacuum_eV": {"r²SCAN+rVV10": [-5.26, -4.59], "HSE06+D3(BJ)": [-5.48, -4.3]}, "atoms_around_the_adatom_A": "P 0.00 0.00 0.00; S -0.01 -0.10 -2.02; S 1.58 2.67 -2.00; S -1.60 2.66 -2.00; S 3.16 -0.09 -2.01; S -3.18 -0.09 -2.01; S 1.58 -2.83 -2.01; S -1.60 -2.83 -2.01; W -0.01 1.77 -3.56; W 1.61 -1.01 -3.59; W -1.63 -1.01 -3.59"}, "saddle of the hop, whose barrier isn't given": {"energy_over_the_lowest_site_eV": 0.405, "place": "0.4 Å from a hexagon's centre", "nearest_neighbours_A": "1 S at 3.49, 1 S at 3.54, 1 S at 3.79", "height_over_the_clean_slab's_outermost_atom_A": 3.08, "most_displaced_atom_of_the_slab": "S, by 0.01 Å", "adatom's_Bader_charge_e": 0.01, "adatom's_Hirshfeld_moment_muB": 2.83, "cell's_moment_muB": 3.0, "highest_filled_and_lowest_empty_level_at_the_sampled_k_points_from_the_vacuum_eV": {"r²SCAN+rVV10": [-5.93, -3.81], "HSE06+D3(BJ)": [-6.16, -3.56]}, "adatom's_rough_share_of_the_motion_along_the_path": 0.98, "atoms_around_the_adatom_A": "P 0.00 0.00 0.00; S 1.53 -0.55 -3.09; S -1.65 -0.55 -3.09; S -0.06 2.20 -3.08; S -0.06 -3.29 -3.08; W -0.06 -1.46 -4.64; S 3.11 2.20 -3.08"}}, "in_the_other_searches": {"rev-vdW-DF2": {"lowest site": {"place": "the site above S", "nearest_neighbours_A": "1 S at 2.04", "size_of_the_adatom's_moment_muB": 0.75}, "saddle of the easiest hop": {"place": "0.5 Å from a hexagon's centre", "nearest_neighbours_A": "1 S at 3.29, 1 S at 3.39, 1 S at 3.73, 1 S at 4.29", "size_of_the_adatom's_moment_muB": 2.74}}, "PBEsol": {"lowest site": {"place": "the site above S", "nearest_neighbours_A": "1 S at 2.02", "size_of_the_adatom's_moment_muB": 0.73}}}, "clean_surface": {"band_edges_on_a_Γ_centred_3x3_mesh_from_the_vacuum_eV": {"r²SCAN+rVV10": [-5.95, -3.98], "HSE06+D3(BJ)": [-6.12, -3.79]}, "the_same_at_the_k_points_of_the_adatom's_runs,_which_can_miss_the_edges": {"r²SCAN+rVV10": [-5.98, -3.7], "HSE06+D3(BJ)": [-6.19, -3.47]}}, "free_atom": {"moment_muB": {"r²SCAN+rVV10": 3.0, "rev-vdW-DF2": 3.0, "PBEsol": 3.0, "HSE06+D3(BJ)": 3.0}}, "notes_on_the_results": {"doubts": ["The search in r²SCAN+rVV10 and rev-vdW-DF2 ended with a site or path that DFT hadn't converged and that might change a barrier.", "In r²SCAN+rVV10 the routes are those of an earlier round of the search. The last round's corrected potential lost one of them, or put its site or top at a point that DFT hadn't converged, within 0.1 eV.", "In r²SCAN+rVV10, rev-vdW-DF2 and HSE06+D3(BJ) the spin differs between a site and its saddle. The barrier assumes that it changes freely, and a crossing of the two states elsewhere on the path could lie higher."]}, "run_times": ["r²SCAN+rVV10 scan of a sheet's lattice constant in the DFT code (3 atoms): 13 s on 8 vCPUs (AMD EPYC).", "r²SCAN+rVV10 relaxation of a clean slab (48 atoms): 66 s on 16 vCPUs (AMD EPYC).", "search for sites and paths on the learned potential PET-MAD-S v1.6.0 (49 atoms): 110 s on 8 vCPUs (AMD EPYC).", "r²SCAN+rVV10 single points that steer the search in the DFT code, 11 runs (49 atoms): 11 to 22 s each on one H100.", "search for sites and paths on the learned potential PET-MAD-S v1.6.0, corrected to the DFT points so far, 2 runs (49 atoms): 122 to 305 s each on 8 vCPUs (AMD EPYC, Intel Xeon).", "r²SCAN+rVV10 points that settle a minimum, and its search for lower states, in the DFT code, 6 runs (49 atoms): 25 to 78 s each on one H100.", "r²SCAN+rVV10 points that settle a saddle, and its search for lower states, in the DFT code, 12 runs (49 atoms): 33 to 71 s each on one H100.", "search for sites and paths on the learned potential PET-OMat-S v1.0.0, corrected to the DFT points so far, 30 runs (49 atoms): 94 to 2,125 s each on 8 vCPUs (AMD EPYC, Intel Xeon).", "r²SCAN+rVV10 single point of a clean slab, with the search for lower states, in the DFT code (48 atoms): 67 s on 16 vCPUs (AMD EPYC).", "r²SCAN+rVV10 states of a free atom in the DFT code (1 atoms): 36 s on 8 vCPUs (AMD EPYC).", "r²SCAN+rVV10 single point of a clean slab, for its band edges, in the DFT code (48 atoms): 16 s on 32 vCPUs (Intel Xeon).", "r²SCAN+rVV10 single points for the adatom's vibrations in the DFT code, 2 runs (49 atoms): 27 to 29 s each on one H100.", "rev-vdW-DF2 scan of a sheet's lattice constant in the DFT code (3 atoms): 23 s on 8 vCPUs (AMD EPYC).", "rev-vdW-DF2 relaxation of a clean slab, 2 runs (48 atoms): 11 to 73 s each on 16 vCPUs (AMD EPYC, Intel Xeon 6975P-C).", "rev-vdW-DF2 single point of a clean slab, with the search for lower states, in the DFT code (48 atoms): 62 s on 16 vCPUs (Intel Xeon).", "rev-vdW-DF2 states of a free atom in the DFT code (1 atoms): 26 s on 8 vCPUs (AMD EPYC).", "rev-vdW-DF2 points that settle a minimum, and its search for lower states, in the DFT code, 2 runs (49 atoms): 30 to 52 s each on one H100.", "rev-vdW-DF2 points that settle a saddle, and its search for lower states, in the DFT code, 14 runs (49 atoms): 30 to 86 s each on one H100.", "rev-vdW-DF2 single points that steer the search in the DFT code, 8 runs (49 atoms): 11 to 24 s each on one H100.", "PBEsol scan of a sheet's lattice constant in the DFT code (3 atoms): 12 s on 8 vCPUs (AMD EPYC).", "PBEsol relaxation of a clean slab, 2 runs (48 atoms): 9 to 92 s each on 16 vCPUs (AMD EPYC, Intel Xeon).", "PBEsol single point of a clean slab, with the search for lower states, in the DFT code (48 atoms): 34 s on 16 vCPUs (AMD EPYC).", "PBEsol states of a free atom in the DFT code (1 atoms): 12 s on 8 vCPUs (AMD EPYC).", "PBEsol points that settle a minimum, and its search for lower states, in the DFT code, 2 runs (49 atoms): 41 to 59 s each on one H100.", "PBEsol points that settle a saddle, and its search for lower states, in the DFT code, 7 runs (49 atoms): 25 to 48 s each on one H100.", "PBEsol single points that steer the search in the DFT code, 6 runs (49 atoms): 10 to 15 s each on one H100.", "HSE06+D3(BJ) single point of a clean slab, with the search for lower states, in the DFT code (48 atoms): 701 s on 32 vCPUs (AMD EPYC 9755).", "HSE06+D3(BJ) states of a free atom in the DFT code (1 atoms): 20 s on 8 vCPUs (AMD EPYC).", "HSE06+D3(BJ) single point of a clean slab, for its band edges, in the DFT code (48 atoms): 32 s on 32 vCPUs (Intel Xeon).", "HSE06+D3(BJ) single points, with the search for lower states, in the DFT code (49 atoms): 65 s on one H100."]}